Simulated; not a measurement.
{"formula": "Ba3SeS2", "space_group": "P-3m1", "property": "effective masses", "method": {"name": "r²SCAN+rVV10 without spin–orbit coupling or phonons, as the bare bands' conductivity masses, averaged over each edge's carriers at 300 K", "program": "The DFT code and BoltzTraP2 26.3.1", "known_error": "In our tests against HSE06 with spin–orbit coupling, r²SCAN's mean masses were 8% off for the electrons of 12 semiconductors and 13% off for the holes of nine, which were mostly too light."}, "notes": ["A carrier's mass is the harmonic mean over directions.", "The distance to the next band is the least at one k-point, among the states within 0.1 eV of the edge.", "Spin–orbit coupling splits a degenerate valence top, and can make the holes' density-of-states mass lighter.", "The remaining notes are on the crystal's structure and ground state.", "The gap in r²SCAN+rVV10 is typically 20 to 30% too narrow, by our tests."], "values": {"electron_mass_mₑ": 0.44, "electron_density_of_states_mass_mₑ": 1.1, "effective_density_of_conduction_states_at_300_K_per_cm3": 2.7e+19, "conduction_bottom_at": "M", "distance_to_the_next_conduction_band_eV": 1.42, "hole_mass_mₑ": 1.1, "hole_masses_by_direction_mₑ": {"in the ab plane": 1.1, "along c": 1.2}, "hole_density_of_states_mass_mₑ": 2.1, "effective_density_of_valence_states_at_300_K_per_cm3": 7.6e+19, "valence_top_at": "Γ", "distance_to_the_next_valence_band_eV": 0.0}, "structure": {"cell": {"a": 4.569, "c": 11.198}, "sites": [["Ba", "1a", 0, 0, 0], ["Ba", "2d", "1/3", "2/3", 0.3261], ["Se", "1b", 0, 0, 0.5], ["S", "2d", "1/3", "2/3", 0.8369]], "relaxed_in": "r²SCAN+rVV10", "starting_structure": "a calculated one from the Open Quantum Materials Database"}, "ground_state": {"method": "r²SCAN+rVV10", "program": "dft", "energy_above_hull_meV_per_atom": 4, "magnetic_order": "none"}, "notes_on_the_results": {"notes": ["Two bands meet at the valence top."]}, "run_times": {"this_property": ["r²SCAN+rVV10 single point with band energies (6 atoms, 50 k-points, bands at 31 k-points): 7 s on 4 vCPUs (AMD EPYC).", "r²SCAN+rVV10 single point with band energies, 5 runs (6 atoms, 50 k-points): from 8 s (bands at 188 k-points) to 13 s (bands at 320 k-points) on 16 vCPUs (AMD EPYC), summing to 46 s.", "BoltzTraP2, band interpolation and Boltzmann transport (6 atoms, 4 bands, 699 irreducible k-points): 14 s on 4 vCPUs (AMD EPYC).", "Together these used 14 vCPU-minutes."]}}